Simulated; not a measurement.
{"film": "amorphous ZrSiO₄", "guest": "Ge", "method": "Plane-wave PAW DFT in our DFT code, at Γ, in fixed periodic cells with one added atom of the guest. Many starts were proposed by a learned potential, and r²SCAN found every structure here, with a cutoff of 330 eV, coarse grids and a held total spin. Energies are single points at those structures, with a free spin and the program's search for lower electronic states, in r²SCAN, r²SCAN+rVV10 and PBEsol at 570 eV, and in HSE06 and DD-PBE0 at 510 eV. (The cutoffs are smooth, and the program's warnings quote their upper ends, 10% higher.) Another method may prefer another site, spin or path than r²SCAN's. DD-PBE0 is PBE0 with 1/ε∞ of exact exchange, here 0.3. A full shell with a wide gap was tested for a magnetic state only in r²SCAN. There is no spin–orbit coupling, and no thermal or zero-point term. A cell's highest filled and lowest empty Kohn–Sham levels are given where they lie at the guest, shifted for its images, which can put them outside the gap.", "cells": "The film is modelled by 6 periodic cells, with no surface, which were chosen from 8 for a low energy, a wide gap and few dangling bonds. First the learned potential PET-MAD-S 1.6 quenched them from the melt at a median rate of about 70 K/ps, with springs to keep hot anions from pairing. r²SCAN, in an earlier build of our DFT code, then aged each by keeping whichever of over 100 local disturbances lowered it, and r²SCAN+rVV10 relaxed it to zero stress. This record uses 2 of them.", "check_against_measurements": "We found no measured energy of solution or charge level to check these against. Ten ions' bonds in silica, two silicate glasses and As₂Se₃ were a mean of 3.7% from those in X-ray absorption, and mostly too long, which missed our mark of 3%. The measured ions have compensating charges nearby, which these lack, and six are in a glass of another composition.", "known_errors": "Cells scatter by a median 0.14 eV, and in 10 trials another seed's first search moved the stablest energy by a mean of 0.15 eV (each about 6% of a typical one), and at worst by 0.65 eV. In cells four times as large, 9 energies at charge +1 moved by a mean of 0.02 eV (about 1%), 16 at +2 by 0.10 eV (2%), and 10 at higher charges by 0.25 eV (5%), and at worst by 0.53 eV. About a tenth of charged sites have a potential that is centred away from the guest, and can be further off. VASP's r²SCAN, at the same structures, differed from 21 energies of solution by a mean of 0.04 eV (1.5%). A search twice as hard found a site over 0.1 eV lower for 16 of 81 charges, and ended that much higher for 3. Real films have rarer and deeper sites, and other defects, than a few small cells do, and their density may differ.", "film_alone": {"atoms_in_a_cell": {"O": 72, "Si": 18, "Zr": 18}, "density_g_per_cm3": 3.84, "r²SCAN_permittivity_at_Γ_as_a_median_of_three_cells": {"static": 10.43, "optical": 3.29}, "gap_at_Γ_eV": {"r²SCAN": 4.34, "r²SCAN+rVV10": 4.32, "PBEsol": 3.81, "HSE06": 5.51, "DD-PBE0": 6.78}}, "definitions": "An energy of solution is that of moving one atom from its own crystal (diamond-type Ge, relaxed in each semilocal method on a dense mesh), or from the vacuum, to the lowest site found in a cell. Any electrons go to or from the middle of that method's gap. A real contact sets another Fermi level, and each eV higher adds the charge × 1 eV, so a negative energy needn't mean that the metal dissolves. A charge is the whole cell's, and needn't be the guest's oxidation state. Its images are corrected by Kumagai and Oba's scheme. Charges from 0 to +4 were tried. A learned potential relaxed over 100 starts in a cell, in its voids and its bonds, and at each charge r²SCAN relaxed the lowest few and some others. In cell 1 r²SCAN also started from low sites found there for Ta, Al and W. In cell 2 r²SCAN also started from low sites found there for Cu, Ti and Au. The guest replaces no atom, so a slow reaction with the film could end lower. A charge has values only if r²SCAN leaves no loose electron, hole or spin in the film in at least half of the cells, though the film's own bonds may take up or give a pair of electrons. A level under 0 or over the gap lies in a band. Two of the film's atoms count as bonded up to 0.33 Å over their covalent radii's sum, unless both are Si, Ge, B or P and they share two or more N, O or C neighbours. A bond is listed as broken or made only if their distance also changes by over 0.5 Å, and a metal's contacts with metals, Si or Ge aren't listed.", "stablest_charge_at_mid-gap": {"r²SCAN": "+2", "r²SCAN+rVV10": "+2", "PBEsol": "+2", "HSE06": "+2", "DD-PBE0": "+2"}, "its_mean_energy_of_solution_eV": {"from_its_crystal": {"r²SCAN": -0.07, "r²SCAN+rVV10": -0.25, "PBEsol": -0.09}, "from_the_free_atom": {"r²SCAN": -3.95, "r²SCAN+rVV10": -4.31, "PBEsol": -4.24, "HSE06": -4.06, "DD-PBE0": -4.2}}, "references'_moments_μB": {"the_free_atom": 2.0}, "mean_charge_levels_over_the_valence_edge_eV": {"r²SCAN": {"+4/+2": 1.69, "+2/0": 3.32}, "r²SCAN+rVV10": {"+4/+2": 1.68, "+2/0": 3.31}, "PBEsol": {"+4/+2": 1.46, "+2/0": 2.9}, "HSE06": {"+4/+2": 2.55, "+2/0": 4.14}, "DD-PBE0": {"+4/+2": 3.26, "+2/0": 4.86}}, "methods_agree_on": {"the_stablest_charge": true, "the_sign_from_its_crystal": true, "the_sign_from_the_free_atom": true}, "by_charge": {"0": {"mean_from_its_crystal_eV": {"r²SCAN": 2.24, "r²SCAN+rVV10": 2.04, "PBEsol": 1.9}, "mean_from_the_free_atom_eV": {"r²SCAN": -1.64, "r²SCAN+rVV10": -2.02, "PBEsol": -2.25, "HSE06": -1.29, "DD-PBE0": -1.27}, "r²SCAN_lowest_sites": {"cell 1": {"from_its_crystal_eV": 2.14, "film's_bonds_changed": {"made": {"Zr–O": 1}}, "neighbours_Å": "O 1.96, O 2.06, Zr 3.20", "guest's_Bader_charge_e": 0.4, "cell's_moment_μB": 0, "highest_filled_level": {"over_the_film's_valence_edge_eV": 2.75, "share_on_the_guest": 0.41}, "atoms_within_3.6_Å_of_the_guest_xyz": "O -1.47 0.67 1.10; O 0.99 -0.09 1.81; Zr -0.70 2.57 1.13; O -1.08 -1.76 2.15; O -1.63 -2.01 -1.50; O 2.54 -0.17 -1.59; Zr 0.97 -2.16 1.99; Si 2.25 0.87 1.98; Zr -1.66 -2.71 0.35; O 1.66 2.39 1.75; O -1.51 1.25 -2.84; O 3.34 0.58 0.85"}, "cell 2": {"from_its_crystal_eV": 2.34, "film's_bonds_changed": {"broken": {"Zr–O": 1}}, "neighbours_Å": "O 1.93, O 1.95, Si 2.42, Si 2.49", "guest's_Bader_charge_e": 0.37, "cell's_moment_μB": 0, "highest_filled_level": {"over_the_film's_valence_edge_eV": 2.53, "share_on_the_guest": 0.32}, "atoms_within_3.6_Å_of_the_guest_xyz": "O 0.38 -0.70 1.76; O 1.71 0.93 -0.01; Si -1.20 1.87 0.96; Si 0.58 -1.42 -1.96; O -2.04 0.70 1.87; O 2.16 -1.32 -1.53; Si 1.73 2.18 1.02; O -1.58 2.49 -0.49; O -0.05 -0.28 -2.99; O -0.43 -2.62 -1.46; O 0.23 2.64 1.50; O 0.90 2.11 -2.45; O -3.01 0.23 -1.60; Zr -1.24 -0.91 3.15; Zr 3.51 -0.16 -0.69"}}}, "+1": {"mean_from_its_crystal_eV": {"r²SCAN": 1.18, "r²SCAN+rVV10": 0.99, "PBEsol": 1.08}, "mean_from_the_free_atom_eV": {"r²SCAN": -2.69, "r²SCAN+rVV10": -3.07, "PBEsol": -3.07, "HSE06": -2.56, "DD-PBE0": -2.61}, "r²SCAN_lowest_sites": {"cell 1": {"from_its_crystal_eV": 1.25, "charge_correction_in_that_eV": 0.14, "film's_bonds_changed": {"made": {"Zr–O": 1}}, "neighbours_Å": "O 1.92, O 2.03", "guest's_Bader_charge_e": 0.84, "cell's_moment_μB": 1.0, "guest's_Hirshfeld_moment_μB": 0.46, "highest_filled_level": {"over_the_film's_valence_edge_eV": 2.21, "share_on_the_guest": 0.47}, "atoms_within_3.6_Å_of_the_guest_xyz": "O -1.38 0.71 1.14; O 1.05 -0.31 1.72; O -1.03 -1.79 2.01; O -1.55 -2.11 -1.34; O 2.54 -0.26 -1.54; Zr -0.71 2.65 1.27; Si 2.29 0.67 2.01; O 1.64 2.17 1.87; Zr 1.00 -2.37 2.09; O -1.51 1.15 -2.72; Zr -1.77 -2.92 0.44; O 3.39 0.46 0.89; O 0.80 -1.69 -3.07; Zr -2.64 -0.34 2.42"}, "cell 2": {"from_its_crystal_eV": 1.12, "charge_correction_in_that_eV": 0.16, "film's_bonds_changed": "none", "neighbours_Å": "O 1.86, O 2.18", "guest's_Bader_charge_e": 0.97, "cell's_moment_μB": 1.0, "guest's_Hirshfeld_moment_μB": 0.44, "highest_filled_level": {"over_the_film's_valence_edge_eV": 2.92, "share_on_the_guest": 0.42}, "atoms_within_3.6_Å_of_the_guest_xyz": "O -0.22 1.75 0.61; O -1.84 -0.22 1.15; O -0.90 0.05 -2.82; O 0.19 0.53 2.96; Zr 1.39 2.05 1.90; O 2.77 1.60 0.08; Zr -1.76 1.67 2.11; O 1.56 1.14 -2.69; Si -2.51 -1.59 1.75; O 1.82 -1.86 2.36"}}}, "+2": {"mean_from_its_crystal_eV": {"r²SCAN": -0.07, "r²SCAN+rVV10": -0.25, "PBEsol": -0.09}, "mean_from_the_free_atom_eV": {"r²SCAN": -3.95, "r²SCAN+rVV10": -4.31, "PBEsol": -4.24, "HSE06": -4.06, "DD-PBE0": -4.2}, "r²SCAN_lowest_sites": {"cell 1": {"from_its_crystal_eV": 0.03, "charge_correction_in_that_eV": 0.46, "film's_bonds_changed": {"broken": {"Zr–O": 7}, "made": {"Zr–O": 6}}, "neighbours_Å": "O 1.80, O 1.94", "guest's_Bader_charge_e": 1.39, "cell's_moment_μB": 0, "highest_filled_level": {"over_the_film's_valence_edge_eV": -0.25, "share_on_the_guest": 0.34}, "atoms_within_3.6_Å_of_the_guest_xyz": "O -1.26 0.61 -1.12; O -0.40 1.59 1.02; O 1.87 -1.72 -1.49; O -0.78 -2.80 0.94; Zr -2.09 2.42 -0.22; Si -0.09 1.97 2.59; O -2.13 -1.24 2.20; O 1.03 -1.10 3.14"}, "cell 2": {"from_its_crystal_eV": -0.17, "charge_correction_in_that_eV": 0.58, "film's_bonds_changed": "none", "neighbours_Å": "O 1.82, O 1.93", "guest's_Bader_charge_e": 1.4, "cell's_moment_μB": 0, "highest_filled_level": {"over_the_film's_valence_edge_eV": -0.33, "share_on_the_guest": 0.39}, "atoms_within_3.6_Å_of_the_guest_xyz": "O 0.27 -0.32 1.77; O 1.49 1.22 -0.02; O 1.78 -0.90 -1.46; Si 0.56 -1.22 -2.45; O -0.49 -2.22 -1.72; O -2.08 1.07 1.83; O -1.62 2.47 -0.41; Si 1.55 2.48 0.99; Si -1.50 2.44 1.17; O -0.17 0.07 -3.09; O 0.05 2.80 1.51; O 3.13 -0.58 1.27; Zr 3.36 0.19 -0.73; Zr -1.36 -0.56 3.21; O 0.79 2.43 -2.46"}}}, "+3": {"mean_from_its_crystal_eV": {"r²SCAN": 1.19, "r²SCAN+rVV10": 1.0, "PBEsol": 1.15}, "mean_from_the_free_atom_eV": {"r²SCAN": -2.69, "r²SCAN+rVV10": -3.06, "PBEsol": -2.99, "HSE06": -3.09, "DD-PBE0": -3.34}, "r²SCAN_lowest_sites": {"cell 1": {"from_its_crystal_eV": 0.62, "charge_correction_in_that_eV": 0.94, "film's_bonds_changed": {"broken": {"Zr–O": 11}, "made": {"Zr–O": 9, "Si–O": 1}}, "neighbours_Å": "O 1.72, O 1.74, O 1.80, O 1.81, O 2.21", "guest's_Bader_charge_e": 2.59, "cell's_moment_μB": 1.0, "atoms_within_3.6_Å_of_the_guest_xyz": "O -1.00 -0.27 1.38; O 0.15 -1.45 -0.95; O 1.64 -0.21 0.70; O 0.27 1.55 -0.89; O -1.86 0.49 -1.08; Si -0.90 1.35 -2.13; Si -0.90 -2.62 -1.24; Si 2.11 -1.51 1.67; Si -1.44 0.07 2.87; O -0.24 0.39 -3.22; O -2.02 -2.68 -0.11"}, "cell 2": {"from_its_crystal_eV": 1.76, "charge_correction_in_that_eV": 1.37, "film's_bonds_changed": "none", "neighbours_Å": "O 1.75, O 1.80, O 1.90", "guest's_Bader_charge_e": 1.89, "cell's_moment_μB": 1.0, "guest's_Hirshfeld_moment_μB": 0.52, "highest_filled_level": {"over_the_film's_valence_edge_eV": -0.88, "share_on_the_guest": 0.37}, "lowest_empty_level": {"over_the_film's_valence_edge_eV": 0.75, "share_on_the_guest": 0.49}, "atoms_within_3.6_Å_of_the_guest_xyz": "O 0.01 -0.41 1.70; O 1.23 1.32 0.00; O 1.23 -0.84 -1.18; Si 0.20 -1.23 -2.41; O -0.91 -2.16 -1.71; O -1.85 2.38 -0.41; Si 1.27 2.56 1.05; O -0.42 0.07 -3.10; O -2.35 1.04 1.85; O 2.85 -0.57 1.27; Si -1.78 2.41 1.18; O -0.24 2.82 1.56; Zr 3.17 0.23 -0.69; O 0.53 2.41 -2.47; Zr 1.55 -0.13 3.16"}}}, "+4": {"mean_from_its_crystal_eV": {"r²SCAN": 0.89, "r²SCAN+rVV10": 0.72, "PBEsol": 0.8}, "mean_from_the_free_atom_eV": {"r²SCAN": -2.99, "r²SCAN+rVV10": -3.34, "PBEsol": -3.35, "HSE06": -3.65, "DD-PBE0": -3.93}, "r²SCAN_lowest_sites": {"cell 1": {"from_its_crystal_eV": -0.27, "charge_correction_in_that_eV": 1.63, "film's_bonds_changed": {"broken": {"Zr–O": 11}, "made": {"Zr–O": 9, "Si–O": 1}}, "neighbours_Å": "O 1.72, O 1.74, O 1.80, O 1.80, O 2.23", "guest's_Bader_charge_e": 2.59, "cell's_moment_μB": 0, "atoms_within_3.6_Å_of_the_guest_xyz": "O -1.00 -0.27 1.37; O 0.15 -1.46 -0.94; O 0.26 1.54 -0.91; O 1.65 -0.20 0.71; O -1.89 0.48 -1.08; Si -0.91 1.34 -2.13; Si -0.94 -2.60 -1.24; Si 2.13 -1.53 1.65; Si -1.44 0.07 2.87; O -0.27 0.37 -3.23; O -2.04 -2.65 -0.10"}, "cell 2": {"from_its_crystal_eV": 2.04, "charge_correction_in_that_eV": 2.15, "film's_bonds_changed": {"broken": {"Zr–O": 4}, "made": {"Si–O": 1, "Zr–O": 4}}, "neighbours_Å": "O 1.74, O 1.74, O 1.75, O 1.85", "guest's_Bader_charge_e": 2.55, "cell's_moment_μB": 0, "atoms_within_3.6_Å_of_the_guest_xyz": "O 0.87 0.78 1.28; O -0.67 -1.36 0.86; O -1.28 0.72 -0.95; O 1.12 -0.42 -1.41; Si -0.83 -1.86 2.40; Si 2.26 0.54 -2.20; Zr 0.31 1.08 3.21; O -0.68 -2.72 -1.98; Zr -2.59 0.24 -2.34; O -0.39 2.92 1.97; O 0.35 -1.18 3.37"}}}}, "doubts": ["Some of these results are doubtful; see the notes after them."], "notes_on_the_results": {"doubts": ["At charge +3 in cell 1, in r²SCAN, r²SCAN+rVV10, PBEsol, HSE06 and DD-PBE0, an electron lies in the film, away from the guest."]}, "run_times": ["the guest's starting places, by geometry alone, 2 runs: 5 s each on 4 vCPUs (AMD EPYC 9755).", "relaxations with a learned potential, and not DFT, 20 runs (109 atoms): 3 to 19 s each on one shared H100.", "relaxations at each charge, in r²SCAN at the searches' cutoff, in our DFT code, 2 runs (109 atoms): 129 to 134 s each on one H100.", "relaxations at each charge, in r²SCAN at the searches' cutoff, in our DFT code, 11 runs (109 atoms): 287 to 1,139 s each on 4 vCPUs (AMD EPYC 9755).", "relaxations of the film with the guest taken out, in r²SCAN at the searches' cutoff, in our DFT code, 5 runs (108 atoms): 183 to 719 s each on 4 vCPUs (AMD EPYC 9755).", "single points in r²SCAN, with the search for lower states, in our DFT code, 4 runs (108 atoms): 104 to 278 s each on 8 vCPUs (AMD EPYC 9755).", "single points in r²SCAN, then r²SCAN+rVV10, then PBEsol, with the search for lower states, in our DFT code, 12 runs (108 to 109 atoms): 109 to 340 s each on 8 vCPUs (AMD EPYC, AMD EPYC 9755).", "single points in HSE06, then DD-PBE0, with the search for lower states, in our DFT code, 2 runs (108 atoms): 16 to 18 s each on one H200.", "single points in HSE06, then DD-PBE0, with the search for lower states, in our DFT code, 10 runs (109 atoms): 18 to 41 s each on one H100.", "the free atom in r²SCAN, in our DFT code (1 atoms): 193 s on 8 vCPUs (AMD EPYC).", "the free atom in r²SCAN+rVV10, in our DFT code (1 atoms): 156 s on 8 vCPUs (AMD EPYC).", "the free atom in PBEsol, in our DFT code (1 atoms): 48 s on 8 vCPUs (AMD EPYC).", "the free atom in HSE06, in our DFT code (1 atoms): 116 s on 8 vCPUs (AMD EPYC).", "the free atom in DD-PBE0, in our DFT code (1 atoms): 107 s on 8 vCPUs (AMD EPYC).", "the guest's own crystal, relaxed in r²SCAN, in our DFT code (2 atoms): 9 s on 8 vCPUs (AMD EPYC).", "the guest's own crystal, relaxed in r²SCAN+rVV10, in our DFT code (2 atoms): 16 s on 8 vCPUs (AMD EPYC).", "the guest's own crystal, relaxed in PBEsol, in our DFT code (2 atoms): 8 s on 8 vCPUs (AMD EPYC)."]}